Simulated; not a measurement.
{"formula": "BiSCl", "space_group": "Pnma", "property": "the gap and the moments in HISS, a hybrid with two range separations", "method": {"name": "a middle-range hybrid, starting from the crystal as relaxed in r²SCAN+rVV10", "program": "dft", "run_in": "HISS", "in_general": "HISS has exact exchange only at middle range (Lucero et al., 2012). Spin–orbit coupling and zero-point motion are left out. Allowing for those, in our tests it usually beat HSE06 in main-group semiconductors above 1.5 eV (tetrahedral ones mostly within 0.3), copper and silver halides, and wide-gap ionic crystals, though there it stays too narrow. Narrower gaps were too wide, and transition-metal oxides' by up to 3 eV. The DFT code gives the levels and the moments, and our own scripts find the band edges among them.", "caveats": ["Spin–orbit coupling, which is left out, may narrow this gap. In our tests on 266 insulators with bismuth, pooled over methods from PBE and r²SCAN to hybrids and G₀W₀, it took 0.45 eV off the gap in the median, and up to 1.7.", "The authors of HISS fitted its three parameters partly to the band gaps of a small set of solids, and this crystal may have been among them."]}, "notes": ["The DFT code calculated the crystal as relaxed in r²SCAN+rVV10, with no atom moved, in HISS, which has exact exchange only at middle range, on PBE: at most 36%, where two electrons are 0.8 Å apart, and none where they meet or are far apart."], "structure": {"cell": {"a": 7.815, "b": 3.99, "c": 9.898}, "sites": [["Bi", "4c", 0.1394, 0.25, 0.1342], ["S", "4c", 0.3225, 0.25, 0.451], ["Cl", "4c", 0.0175, 0.25, 0.6909]], "relaxed_in": "r²SCAN+rVV10", "starting_structure": "a measured one from the Crystallography Open Database"}, "values": {"band_gap_by_HISS_in_eV": 2.84, "excess_of_the_least_direct_gap_over_the_band_gap_by_HISS_in_eV": 0.08}, "notes_on_the_results": {"notes": ["Band gap (HISS): 2.84 eV, indirect, from a point near k = (0, 0.19, 0) to Γ. The least direct gap is 2.93 eV, at Γ. Spin–orbit coupling, which is left out, may narrow this gap. In our tests on 266 insulators with bismuth, pooled over methods from PBE and r²SCAN to hybrids and G₀W₀, it took 0.45 eV off the gap in the median, and up to 1.7. r²SCAN+rVV10's own gap is 2.13 eV, and its least direct gap is 2.22 eV. Here k is in the reciprocal axes of the conventional cell."]}, "run_times": {"this_calculation": ["HISS single point with band energies (12 atoms, 32 k-points, bands at 2 k-points): 48 s on 16 vCPUs (AMD EPYC)."]}}